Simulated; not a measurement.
{"formula": "CuPtTeO6", "space_group": "C2/c", "property": "band gap and magnetic moments under pressure", "method": {"name": "r²SCAN, from cells of slightly less and more volume with the shape and atoms relaxed, at 0 K", "program": "dft", "known_error": "In our tests of r²SCAN on nine mostly stiff crystals without moments, the gap's dE/d ln V was on average 1.0 eV from the measured one and its dE/dP 7 meV per GPa, though a soft crystal's error per GPa can be many times that, and those tests say nothing of a magnet's slopes."}, "notes": ["The slopes leave out spin–orbit coupling, which can change them.", "The remaining notes are on the crystal's structure and ground state.", "r²SCAN binds monovalent Cu in oxides too weakly against divalent Cu and the metal, by about 0.1 eV for each Cu atom in our test against measurement. So it makes Cu₂O unstable against CuO and Cu, though the real one is stable.", "r²SCAN can choose the wrong magnetic order, or give one to a crystal that really has none."], "caution": "Some of these results are doubtful; see the notes after them.", "values": {"gap_slope_with_pressure_meV_per_GPa": 6.8, "gap_slope_with_log_volume_eV": -0.73, "least_direct_gap_slope_with_log_volume_eV": -1.86, "log_moment_slope_with_log_volume": 0.03, "hydrostatic_bulk_modulus_GPa": 107}, "structure": {"cell": {"a": 5.277, "b": 8.661, "c": 8.958, "beta": 96.06}, "sites": [["Cu", "4a", 0, 0, 0], ["Pt", "4e", 0, 0.3263, 0.25], ["Te", "4e", 0, 0.6626, 0.25], ["O", "8f", 0.1304, 0.4989, 0.1344], ["O", "8f", 0.1551, 0.1797, 0.6322], ["O", "8f", 0.1687, 0.1675, 0.1272]], "relaxed_in": "r²SCAN", "starting_structure": "a calculated one from the Alexandria database"}, "ground_state": {"method": "r²SCAN", "program": "dft", "energy_above_hull_meV_per_atom": 22, "band_gap_eV": 0.62, "band_gap_with_spin_orbit_eV": 0.61, "magnetic_order": "antiferromagnetic"}, "notes_on_the_results": {"notes": ["With 2% less and more volume (steps of 0.02 in ln V), and the shape and atoms relaxed, in the same magnetic order, the pressure changes by +2.34 and −1.94 GPa, which is a bulk modulus of 107 GPa. Each 1% of volume changes a by 0.28%, b by 0.04% and c by 0.76%, and the angles too.", "The r²SCAN gap changes by +13 meV when squeezed and by −16 meV when stretched, so dE/d ln V is −0.73 eV and dE/dP is 6.8 meV per GPa.", "The least direct gap changes by +38 meV when squeezed and by −37 meV when stretched, so its dE/d ln V is −1.86 eV and its dE/dP is 17.4 meV per GPa.", "The integral of the spin density's size, which is 0.11 μB per atom, changes by −0.12% when squeezed and by −0.01% when stretched, so d ln m/d ln V is 0.03.", "A slope of under 1 eV in the volume is within the method's error, so even its sign is unsure.", "The remaining notes are on the crystal's structure and ground state.", "The crystal's relaxation began in space group P-31c with 18 atoms in the primitive cell, and didn't keep that symmetry.", "Against the structure on which the magnetic orders were first compared, the lowest one's relaxation strains the crystal by up to 7.3% and shifts atoms by up to 0.12 Å.", "Without a U, the gap in r²SCAN of a compound with moments on an open d shell can be several times too narrow."]}, "run_times": {"this_property": ["r²SCAN relaxation in a fixed cell, 9 runs (72 atoms, 60 k-points, spin-polarised): from 4.0 min (2 steps) to 15 min (6 steps) on 16 vCPUs (AMD EPYC), summing to 72 min.", "r²SCAN single point, 3 runs (18 atoms, 196 k-points, spin-polarised): 20 to 24 s each on 16 vCPUs (AMD EPYC), summing to 68 s.", "r²SCAN single point with band energies, 3 runs (18 atoms, 196 k-points, spin-polarised): from 30 s (bands at 97 k-points) to 34 s (bands at 98 k-points) on 16 vCPUs (AMD EPYC), summing to 94 s.", "Together these used 20 vCPU-hours."]}}